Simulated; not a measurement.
{"formula": "InAl3As4", "space_group": "P-43m", "property": "a dopant's or impurity's charge states, levels and formation energy", "of": {"defect": "Mo on Al's site"}, "series": ["Guests on Al's site in InAl3As4 (P-43m)", "Mo on Al's site in different crystals"], "results": {"r²SCAN": {"method": {"name": "r²SCAN supercell at one k-point, searched from several starting structures in PBEsol, corrected for its size, and set against HSE06's band edges, with the energies of the states that are stable or nearly so from a larger supercell of 96 atoms", "program": "VASP 6.6.1 for the supercells and the alignment of the band edges, and our DFT code for the host's permittivities, gap in HSE06 and competing phases, with our own scripts for the search, the relaxations and the size correction", "known_error": "As it's run here, against 33 measured levels of 4d and 5d metals on a site (21 in Si or Ge), this method was 0.18 eV off on average, or 14% of the gap (35% at worst), and mostly too high, where guessing mid-gap is 26% off. Any that it didn't find in the gap (5) count as at its edge. That passed our mark. The tests of the method as it's run here weren't blind: the calculation, and our rules for which values count, were refined after results on those cases had been seen, though nothing was fitted to them. Formation energies were checked only for 8 interstitial 3d metals in Si, and were 0.43 eV (16%) from measured ones on average, and mostly too low.", "formation_energies": "They are VASP's, all lowered by 0.01 eV, which is our DFT code's difference from it on single points at a charge of 0, each with its own elements. That is because VASP's PAW files here are lighter."}, "values": {"host_band_gap_in_HSE06_eV": 2.15, "stable_charges": [1, 0, -1], "transition_levels": [{"charges": "+1/0", "above_valence_band_eV": 1.07, "below_conduction_band_eV": 1.08}, {"charges": "0/-1", "above_valence_band_eV": 1.82, "below_conduction_band_eV": 0.33}], "formation_energy_with_fermi_level_at_valence_band_top_eV": {"+3": 2.08, "+2": 1.45, "+1": 1.37, "0": 2.45, "-1": 4.27, "-2": 6.55}, "formation_energy_with_fermi_level_in_mid_gap_eV": 2.45, "growth_for_these_energies": {"favours_the_defect": "most", "chemical_potentials_from_elements_at_0_K_eV": {"Mo": -0.36, "Al": -0.99}, "in_equilibrium_with": ["the phases into which the crystal would decompose, in its place", "solid Mo₂As₃ from the Materials Project", "solid Mo₅As₄ from the Materials Project", "solid AlAs from the Materials Project"]}, "unpaired_electrons": {"+1": 2, "0": 3, "-1": 4}, "capture_of_a_carrier": {"charge_before": 1, "captures": "electron", "zero_phonon_line_eV": 1.08, "relaxation_energy_eV": 0.18, "mean_phonon_energy_meV": 29, "huang_rhys_factor": 6.2, "classical_barrier_to_nonradiative_capture_eV": 1.14, "emission_peak_if_radiative_eV": 0.9, "emission_width_at_300_K_eV": 0.24}}, "bader_charges": {"method": "Bader's partition of r²SCAN's density in our DFT code, on VASP's structures and spins, in units of e. They are usually much smaller than formal charges.", "by_the_cell's_charge": {"+1": {"guest": 0.98, "atom_that_it_replaces": 2.09, "nearest_neighbours": [{"element": "As", "count": 4, "mean_charge": -1.37, "in_the_perfect_crystal": -1.78}]}, "0": {"guest": 0.9, "atom_that_it_replaces": 2.09, "nearest_neighbours": [{"element": "As", "count": 4, "mean_charge": -1.47, "in_the_perfect_crystal": -1.78}]}, "−1": {"guest": 0.78, "atom_that_it_replaces": 2.09, "nearest_neighbours": [{"element": "As", "count": 4, "mean_charge": -1.56, "in_the_perfect_crystal": -1.78}]}}}, "second_code": {"method": "Our DFT code repeated the stable states in r²SCAN as single points on VASP's structures and spins, with its own PAW files and its own energies of the elements. It then searched each for a lower electronic state, with the spin free and the atoms held. The structures, the band edges, any change in a larger supercell and any hydrogen-like estimate are taken from the first calculation, so those aren't checked.", "levels_above_valence_band": {"(+1/0)": {"VASP_eV": 1.07, "dft_eV": 1.07, "difference_as_percent_of_the_gap": -0.1}, "(0/−1)": {"VASP_eV": 1.82, "dft_eV": 1.82, "difference_as_percent_of_the_gap": -0.2}}, "formation_energy_from_the_elements_in_mid_gap": {"VASP_eV": 3.08, "dft_eV": 3.08, "difference_as_percent": -0.2}, "search_by_charge": {"+1": "It found no state more than 0.05 eV lower.", "0": "It found no state more than 0.05 eV lower.", "−1": "It found no state more than 0.05 eV lower."}}}, "HSE06": {"method": {"name": "HSE06 supercell at one k-point, with the atoms relaxed from where r²SCAN left them after a search in PBEsol, and corrected for its size, with r²SCAN's changes of energy in a larger supercell of 96 atoms", "program": "Our DFT code, after the semilocal runs in VASP 6.6.1, with our own scripts for the search, the relaxations and the size correction", "known_error": "As it's run here, against 33 measured levels of 4d and 5d metals on a site (21 in Si or Ge), this method was 0.12 eV off on average, or 10% of the gap (32% at worst), and mostly too high, where guessing mid-gap is 26% off. Any that it didn't find in the gap (6) count as at its edge. That passed our mark. The tests of the method as it's run here weren't blind: the calculation, and our rules for which values count, were refined after results on those cases had been seen, though nothing was fitted to them."}, "values": {"host_band_gap_eV": 2.15, "stable_charges": [1, 0, -1], "transition_levels": [{"charges": "+1/0", "above_valence_band_eV": 0.9, "below_conduction_band_eV": 1.25}, {"charges": "0/-1", "above_valence_band_eV": 1.7, "below_conduction_band_eV": 0.45}], "capture_of_a_carrier": {"charge_before": 1, "captures": "electron", "zero_phonon_line_eV": 1.25, "relaxation_energy_eV": 0.21, "mean_phonon_energy_meV": 27, "huang_rhys_factor": 7.5, "classical_barrier_to_nonradiative_capture_eV": 1.33, "emission_peak_if_radiative_eV": 1.05, "emission_width_at_300_K_eV": 0.25}}}, "DD-RSH-CAM": {"method": {"name": "DD-RSH-CAM supercell at one k-point, with the atoms relaxed from where r²SCAN left them after a search in PBEsol, and corrected for its size, with r²SCAN's changes of energy in a larger supercell of 96 atoms", "program": "Our DFT code, after the semilocal runs in VASP 6.6.1, with our own scripts for the search, the relaxations and the size correction", "known_error": "As it's run here, against 31 measured levels of 4d and 5d metals on a site (21 in Si or Ge), this method was 0.17 eV off on average, or 13% of the gap (32% at worst), and mostly too high, where guessing mid-gap is 25% off. Any that it didn't find in the gap (6) count as at its edge. That passed our mark. It gave no value for 2 more. The tests of the method as it's run here weren't blind: the calculation, and our rules for which values count, were refined after results on those cases had been seen, though nothing was fitted to them."}, "values": {"host_band_gap_eV": 2.26, "stable_charges": [1, 0, -1], "transition_levels": [{"charges": "+1/0", "above_valence_band_eV": 0.89, "below_conduction_band_eV": 1.37}, {"charges": "0/-1", "above_valence_band_eV": 1.71, "below_conduction_band_eV": 0.54}], "capture_of_a_carrier": {"charge_before": 1, "captures": "electron", "zero_phonon_line_eV": 1.37, "relaxation_energy_eV": 0.21, "mean_phonon_energy_meV": 27, "huang_rhys_factor": 7.8, "classical_barrier_to_nonradiative_capture_eV": 1.56, "emission_peak_if_radiative_eV": 1.15, "emission_width_at_300_K_eV": 0.26}}}}, "agreement": "The functionals r²SCAN, HSE06 and DD-RSH-CAM agree that this defect can turn positive (a donor level) or negative (an acceptor level), and that it is stable at a charge of +1, 0 and −1. A level counts here however deep it is, and needn't dope the crystal. Of the levels that can be compared, (+1/0) differs most: r²SCAN, HSE06 and DD-RSH-CAM put it 50%, 42% and 39% of the way up their gaps, and differ by 11% of the gap. These results aren't independent: the hybrids start from r²SCAN's structures and spins, or from each other's, and try no other charge, and r²SCAN takes HSE06's band edges.", "formation_energy_from_the_elements_in_mid_gap": {"about": "The guest comes from its element at 0 K, and any atom that it replaces returns to its own, so no compound limits their chemical potentials. The Fermi level is in the middle of HSE06's gap, and each method has its own lowest charge there. The elements have r²SCAN's structures and magnetic orders in each method, but for weak moments and moves worth under 0.05 eV, and any change that r²SCAN found in a larger supercell is added in each. Unless it's noted otherwise, the r²SCAN and rev-vdW-DF2 values are VASP's, shifted by our DFT code's difference from it on single points in r²SCAN. The HSE06 value comes from the same code and supercells as its levels, with no dispersion forces. The rev-vdW-DF2 value comes from single points in VASP on r²SCAN's structures and spins, at each charge within 0.5 eV of the lowest in r²SCAN. HSE06's and rev-vdW-DF2's formation energies haven't been checked against measurements. The charge in mid-gap is 0 in r²SCAN, 0 in HSE06, +1 in rev-vdW-DF2. HSE06's value rests on elemental Mo, and a hybrid is poorly suited to a metal with partly filled d bands.", "r²SCAN": {"program": "VASP, shifted towards our DFT code", "charge": 0, "energy_eV": 3.08}, "HSE06": {"program": "our DFT code", "charge": 0, "energy_eV": 3.02, "by_charge_with_fermi_level_at_valence_band_top_eV": {"+1": 2.12, "0": 3.02, "−1": 4.72}}, "rev-vdW-DF2": {"program": "VASP, shifted towards our DFT code", "charge": 1, "energy_eV": 3.44}, "agreement": {"on_the_sign": "they agree", "spread_eV": 0.42, "spread_as_percent_of_the_mean_size": 13}}, "explaining_quantities": {"about": "These are for the first supercell, and the charges that came out stable, except those whose energy is only an estimate. Each functional relaxes from the last one's structure, and stops once it's predicted to gain under 8 meV more (16 in r²SCAN, after its first step), so distances may be a few hundredths of an Å off its own minimum, or still the last one's. One k-point can split bonds that should be equal, by as much as 6% for a soft centre in a narrow gap, and so a splitting of that size doesn't show a real distortion. A guest's move off its site may be false too. Orbitals are Kohn–Sham ones at the supercell's one k-point, which misses the band edges, and count from that functional's own valence-band top with no correction for the cell's charge, so they aren't transition levels. The nearest atoms needn't all be bonded.", "host_band_edges_on_r²SCAN's_structure_with_the_mean_potentials_aligned": {"r²SCAN": {"valence_band_top_eV": 0.0, "conduction_band_bottom_eV": 1.87}, "HSE06": {"valence_band_top_eV": -0.21, "conduction_band_bottom_eV": 1.94}}, "host_static_permittivity_in_r²SCAN_principal_values": [11.2, 11.2, 11.2], "r²SCAN": {"moments_and_shares": "within VASP's atomic spheres", "nearest_atoms_of_the_replaced_atom_Å": {"As": [2.47, 2.47, 2.47, 2.47]}, "by_charge": {"+1": {"nearest_atoms_Å": {"As": [2.49, 2.5, 2.49, 2.5]}, "guest_off_its_site_Å": 0.01, "largest_move_of_a_host_atom_Å": 0.06, "the_cell's_moment_μB": 2, "moment_on_the_guest_μB": 1.73, "highest_filled_orbital": {"eV": -0.11, "percent_on_the_guest": 49}, "lowest_empty_orbital": {"eV": 1.04, "percent_on_the_guest": 63}}, "0": {"nearest_atoms_Å": {"As": [2.53, 2.53, 2.53, 2.54]}, "guest_off_its_site_Å": 0.02, "largest_move_of_a_host_atom_Å": 0.12, "the_cell's_moment_μB": 3, "moment_on_the_guest_μB": 2.37, "highest_filled_orbital": {"eV": 0.83, "percent_on_the_guest": 64}, "lowest_empty_orbital": {"eV": 1.54, "percent_on_the_guest": 61}}, "-1": {"nearest_atoms_Å": {"As": [2.56, 2.56, 2.57, 2.57]}, "guest_off_its_site_Å": 0.01, "largest_move_of_a_host_atom_Å": 0.14, "the_cell's_moment_μB": 4, "moment_on_the_guest_μB": 2.85, "highest_filled_orbital": {"eV": 1.41, "percent_on_the_guest": 62}, "lowest_empty_orbital": {"eV": 1.83, "percent_on_the_guest": 63}}}}, "HSE06": {"moments_and_shares": "Hirshfeld's and Voronoi's, in our DFT code", "nearest_atoms_of_the_replaced_atom_Å": {"As": [2.47, 2.47, 2.47, 2.47]}, "by_charge": {"+1": {"nearest_atoms_Å": {"As": [2.47, 2.48, 2.48, 2.48]}, "guest_off_its_site_Å": 0.01, "largest_move_of_a_host_atom_Å": 0.05, "the_cell's_moment_μB": 2, "moment_on_the_guest_μB": 1.74, "highest_filled_orbital": {"eV": -0.27, "percent_on_the_guest": 23}, "lowest_empty_orbital": {"eV": 1.39, "percent_on_the_guest": 41}}, "0": {"nearest_atoms_Å": {"As": [2.52, 2.52, 2.52, 2.52]}, "guest_off_its_site_Å": 0.01, "largest_move_of_a_host_atom_Å": 0.13, "the_cell's_moment_μB": 3, "moment_on_the_guest_μB": 2.44, "highest_filled_orbital": {"eV": 0.58, "percent_on_the_guest": 38}, "lowest_empty_orbital": {"eV": 1.9, "percent_on_the_guest": 39}}, "-1": {"nearest_atoms_Å": {"As": [2.56, 2.56, 2.56, 2.56]}, "guest_off_its_site_Å": 0.01, "largest_move_of_a_host_atom_Å": 0.14, "the_cell's_moment_μB": 4, "moment_on_the_guest_μB": 3.01, "highest_filled_orbital": {"eV": 1.2, "percent_on_the_guest": 40}, "lowest_empty_orbital": {"eV": 2.22, "percent_on_the_guest": 39}}}}, "DD-RSH-CAM": {"moments_and_shares": "Hirshfeld's and Voronoi's, in our DFT code", "nearest_atoms_of_the_replaced_atom_Å": {"As": [2.47, 2.47, 2.47, 2.47]}, "by_charge": {"+1": {"nearest_atoms_Å": {"As": [2.48, 2.48, 2.48, 2.48]}, "guest_off_its_site_Å": 0.01, "largest_move_of_a_host_atom_Å": 0.05, "the_cell's_moment_μB": 2, "moment_on_the_guest_μB": 1.83, "highest_filled_orbital": {"eV": -0.37, "percent_on_the_guest": 15}, "lowest_empty_orbital": {"eV": 1.49, "percent_on_the_guest": 40}}, "0": {"nearest_atoms_Å": {"As": [2.53, 2.53, 2.53, 2.53]}, "guest_off_its_site_Å": 0.02, "largest_move_of_a_host_atom_Å": 0.13, "the_cell's_moment_μB": 3, "moment_on_the_guest_μB": 2.54, "highest_filled_orbital": {"eV": 0.47, "percent_on_the_guest": 35}, "lowest_empty_orbital": {"eV": 2.01, "percent_on_the_guest": 38}}, "-1": {"nearest_atoms_Å": {"As": [2.56, 2.56, 2.56, 2.56]}, "guest_off_its_site_Å": 0.01, "largest_move_of_a_host_atom_Å": 0.15, "the_cell's_moment_μB": 4, "moment_on_the_guest_μB": 3.1, "highest_filled_orbital": {"eV": 1.11, "percent_on_the_guest": 38}, "lowest_empty_orbital": {"eV": 2.35, "percent_on_the_guest": 38}}}}}, "structure": {"host": {"relaxed_in": "r²SCAN", "relaxed_by": "our DFT code", "cell": {"a": 5.781}, "sites": [["In", "1a", 0, 0, 0], ["Al", "3c", 0, 0.5, 0.5], ["As", "4e", 0.2605, 0.2605, 0.2605]], "starting_structure": "an ordered model of a disordered alloy, made by putting other elements into a structure from the Materials Project or the Crystallography Open Database and relaxing it with the learned potential PET-OMat"}, "defect_in_r²SCAN": {"supercell_vectors_Å": [[-5.781, -5.781, 5.781], [-5.781, 5.781, 5.781], [-5.781, 0.0, -11.561]], "the_16_nearest_atoms_from_the_guest_by_charge_Å": {"+1": [["As", 1.54, 1.39, 1.38], ["As", 1.53, -1.4, -1.39], ["As", -1.53, 1.39, -1.39], ["As", -1.53, -1.4, 1.39], ["In", -0.01, 2.9, 2.89], ["In", 0.05, -2.91, 2.89], ["In", 0.02, 2.89, -2.91], ["In", -0.04, -2.9, -2.9], ["Al", -2.91, 0.02, 2.91], ["Al", -2.91, -2.91, -0.03], ["Al", 2.92, -2.91, 0.02], ["Al", -2.92, -0.04, -2.91], ["Al", -2.92, 2.91, 0.03], ["Al", 2.93, -0.04, 2.9], ["Al", 2.92, 0.03, -2.92], ["Al", 2.93, 2.91, -0.04]], "0": [["As", 1.63, 1.39, 1.36], ["As", 1.62, -1.36, -1.39], ["As", -1.62, 1.39, -1.37], ["As", -1.62, -1.37, 1.39], ["In", 0.02, -2.83, 2.83], ["In", -0.01, -2.83, -2.84], ["In", 0.03, 2.86, 2.83], ["In", -0.02, 2.86, -2.85], ["Al", -2.95, 0.0, -2.9], ["Al", -2.96, -2.9, 0.0], ["Al", 2.96, 0.0, 2.89], ["Al", 2.97, -2.89, -0.01], ["Al", -2.96, 0.02, 2.91], ["Al", -2.95, 2.93, 0.02], ["Al", 2.97, 0.02, -2.91], ["Al", 2.96, 2.93, -0.03]], "-1": [["As", 1.61, -1.36, -1.45], ["As", -1.6, -1.37, 1.45], ["As", 1.63, 1.35, 1.46], ["As", -1.61, 1.35, -1.47], ["In", 0.03, 2.85, 2.87], ["In", -0.02, 2.85, -2.88], ["In", -0.02, -2.87, 2.87], ["In", 0.04, -2.87, -2.88], ["Al", -2.9, 2.88, -0.02], ["Al", -2.91, -2.88, 0.02], ["Al", 2.91, 2.88, 0.02], ["Al", 2.92, -2.88, -0.03], ["Al", -2.95, -0.02, 2.93], ["Al", 2.96, -0.02, -2.94], ["Al", -2.95, 0.0, -2.96], ["Al", 2.96, 0.0, 2.95]]}}}, "notes": {"on all the methods": ["Charges from +3 to −3 were calculated, in a supercell of 48 atoms whose images lie 10.0 Å apart. There, at one mean-value k-point, away from Γ, VASP relaxed 55 defect structures with PBEsol, and then, with r²SCAN, the best at each charge that the defect held. A relaxation stops, often at its first step in the second functional, once it is predicted to gain under 4 meV more in the first or 8 meV in the second (16 after its first step), and that gain is counted. One that runs out of steps may have up to 50 meV left. The size correction (after Kumagai and Oba) uses a static permittivity of 11.2. Of the structures in PBEsol, 28 began from random distortions, at charges of +2, +1, 0, −1 and −2. Where PBEsol left other forms near the best there, the lowest few were relaxed in r²SCAN too. That stage found no clearly lower state that is counted. Afterwards the best structure was relaxed again in r²SCAN with another net moment: 4 μB at −1, 5 μB at −2 and 4 μB at −3. Such starting structures were picked by the spins that a hybrid or a second code had found in a first pass, by close d orbitals, or by the next charge's new spin. That gave a lower state, in the first supercell by 0.29 eV at −1 (from 0 to 4 μB) and 0.41 eV at −2 (from 3 to 5 μB). With 4 μB at −3 it came to no usable end.", "Only the nearest neighbours are listed, so longer bonds may be left out.", "Every value leaves out spin–orbit coupling, which in r²SCAN narrows the host's gap by 0.10 eV (5%).", "The host was relaxed with its symmetry kept. On a coarser k-mesh that both codes took, VASP's gap with the supercell's PAW files differs from our DFT code's in HSE06 by +0.001 eV (+0.0%), and in DD-RSH-CAM by +0.015 eV (+0.7%).", "DD-RSH-CAM's share of exact exchange comes from the electronic permittivity in r²SCAN, and wasn't made self-consistent. Fitted to the screening in the random-phase approximation on r²SCAN's bands, its inverse range is 1.19 Å⁻¹.", "The search can still miss a lower structure. In 91 settled defects of a random sample, twelve further random starting structures at each charge that they held lowered the least energy at some Fermi level by over 0.1 eV in 11, in r²SCAN's first supercell. The median of those falls was 0.4 eV (17% of the gap), and the largest 1.9 eV. Counting unstable charges too, 27 of 424 states fell by over 0.1 eV. This record's values include no such further random structures.", "To scale any error here, 0.1 eV is 4.6% of this crystal's gap in HSE06. The tests and other runs of ours that the methods' notes cite mostly used earlier builds of the programs."], "on r²SCAN": ["Aligned by the mean electrostatic potential, HSE06's valence-band top lies 0.21 eV below r²SCAN's, and its conduction-band bottom 0.07 eV above r²SCAN's, whose gap is 1.87 eV with the supercell's settings. Unless it is said below, a deep level stays put while those edges move, so its depth changes by that edge's shift.", "With r²SCAN, VASP also relaxed the states that are stable or nearly so in a larger supercell, of 96 atoms whose images lie 14.2 Å apart, and corrected them likewise. That changed their energies by −0.14 eV at +2, −0.06 eV at +1, 0.00 eV at 0, +0.03 eV at −1 and −0.02 eV at −2. The results include those changes, while the structures and the relaxation that follows a capture are the first cell's. Any other charge takes the change of the nearest one that was repeated. Counting from the valence-band top, the first cell alone gave (+1/0) at 1.02 eV; (0/−1) at 1.79 eV.", "At a charge of +1, with two unpaired electrons and 86% of the atoms' spin on one Mo, it has 4 As at 2.49 Å, where Al had 4 As at 2.47 Å. At a charge of 0, with three unpaired electrons and 88% of the atoms' spin on one Mo, it has 4 As at 2.53 Å, where Al had 4 As at 2.47 Å. At a charge of −1, with four unpaired electrons and 88% of the atoms' spin on one Mo, it has 4 As at 2.56 Å, where Al had 4 As at 2.47 Å.", "These energies put the crystal 11 meV per atom above its competing phases of other formulas, which is within the functional's error, so it is taken as level with them, which narrows the chemical potentials' range or fixes them.", "At a charge of +1 the defect can capture an electron from the conduction-band bottom, which frees 1.08 eV. The atoms then move, by 2.9 amu^½ Å in mass-weighted distance, and give 0.18 eV to phonons, so the emission peaks at 0.90 eV. Of that relaxation, 0.04 eV is the correction for the cell's size, mostly for the ions' polarisation beyond it. The motion and its forces are only those within the cell. By the forces that set off that motion, the phonons' mean energy is 29 meV, and so the Huang–Rhys factor is 6.2. That makes the band 0.17 eV wide at half its height in the cold, and 0.24 eV at 300 K. The two states' parabolas cross 1.1 eV up, which is the classical barrier to capture without light. Any error in HSE06's gap passes into these energies. Stiff modes rule the phonons' mean energy, so the Huang–Rhys factor is a lower bound. This isn't the light of a transition within Mo's own d or f shells, which wasn't calculated. In our tests of an earlier version of this method in GaN, emission peaks were 0.15 to 0.9 eV too low, or 4 to 26% of its gap.", "Where Mo has a partly filled d or f shell, its levels are less sure, since r²SCAN misplaces such a shell.", "With the Fermi level at the valence-band top, the formation energy is 9.95 eV at a charge of −3. By these runs that charge is never stable, and in a larger cell the defect may not keep it.", "The chemical potentials rest on energies at 0 K in r²SCAN, by our DFT code, of the elements, the host and any competing phases, each relaxed within its symmetry and searched for lower magnetic states in small cells. Those phases were picked from lists of known and predicted crystals by earlier calculations and learned potentials' estimates, so one may have been missed. Unmeasured cells that seem to be only the host with a little of the guest weren't counted."], "on HSE06": ["Our DFT code then relaxed the perfect cell and eleven of the defect's structures in HSE06, on the same lattice. The perfect cell's atoms moved by up to 0.01 Å, which gained 0.00 eV, and the defect's structures were given the same moves beforehand. The valence-band top and the gap of 2.15 eV are HSE06's by our DFT code for the crystal's own cell, whose atoms were relaxed likewise, but on a k-mesh and with its symmetry kept. That hardly changed the gap.", "At each structure's end our DFT code searched for a lower electronic state, with the net spin free. The atoms were held in that search, so it can miss a state that is lower only once they have moved. At a charge of −3 it found a state 0.23 eV lower, with a net moment of 4.0 μB, which isn't counted, since a carrier is in a band or a wide orbital there, which gains too much by exchange with itself in so small a cell.", "With r²SCAN, VASP also relaxed the states that are stable or nearly so in a larger supercell, of 96 atoms whose images lie 14.2 Å apart, and corrected them likewise. That changed their energies by −0.14 eV at +2, −0.06 eV at +1, 0.00 eV at 0, +0.03 eV at −1 and −0.02 eV at −2. HSE06 wasn't run in that cell, and its energies at those charges are given the same changes. Any other charge takes the change of the nearest one that was repeated.", "As the Fermi level rises through the gap, the defect's charge goes from +1 to 0, then −1. (+1/0) lies 0.90 eV above the valence-band top and 1.25 eV below the conduction-band bottom. (0/−1) lies 1.70 eV above the valence-band top and 0.45 eV below the conduction-band bottom.", "Counting from the valence-band top, the study from r²SCAN's energies, in the same gap, has (+1/0) at 1.07 eV; (0/−1) at 1.82 eV.", "At a charge of +1, with two unpaired electrons and 86% of the atoms' spin on one Mo, it has 4 As at 2.48 Å, where Al had 4 As at 2.47 Å. At a charge of 0, with three unpaired electrons and 81% of the atoms' spin on one Mo, it has 4 As at 2.52 Å, where Al had 4 As at 2.47 Å. At a charge of −1, with four unpaired electrons and 75% of the atoms' spin on one Mo, it has 4 As at 2.56 Å, where Al had 4 As at 2.47 Å.", "The defect's own relaxation in HSE06 gained 0.02 eV at +3, 0.02 eV at +2, 0.01 eV at +1, 0.01 eV at 0, 0.01 eV at −1, 0.01 eV at −2 and 0.02 eV at −3.", "At a charge of +1 the defect can capture an electron from the conduction-band bottom, which frees 1.25 eV. The atoms then move, by 3.0 amu^½ Å in mass-weighted distance, and give 0.21 eV to phonons, so the emission peaks at 1.05 eV. Of that relaxation, 0.04 eV is the correction for the cell's size, mostly for the ions' polarisation beyond it. The motion and its forces are only those within the cell. By the forces that set off that motion, the phonons' mean energy is 27 meV, and so the Huang–Rhys factor is 7.5. That makes the band 0.18 eV wide at half its height in the cold, and 0.25 eV at 300 K. The two states' parabolas cross 1.3 eV up, which is the classical barrier to capture without light. Any error in HSE06's gap passes into these energies. Stiff modes rule the phonons' mean energy, so the Huang–Rhys factor is a lower bound. This isn't the light of a transition within Mo's own d or f shells, which wasn't calculated. This hybrid's light, as it's calculated here, wasn't checked against measurement.", "Where Mo has a partly filled d or f shell, its levels are less sure, since its starting structures and spins come from semilocal functionals, and a hybrid too can misplace such a shell."], "on DD-RSH-CAM": ["Our DFT code then relaxed the perfect cell and eleven of the defect's structures in DD-RSH-CAM, on the same lattice. The perfect cell's atoms hardly moved. The valence-band top and the gap of 2.26 eV are DD-RSH-CAM's by our DFT code for the crystal's own cell, whose atoms were relaxed likewise, but on a k-mesh and with its symmetry kept. That hardly changed the gap. DD-RSH-CAM's share of exact exchange falls from 100% at short range to 11% at long range, which is the inverse of the crystal's electronic permittivity, and is half way between at 0.4 Å.", "At each structure's end our DFT code searched for a lower electronic state, with the net spin free. The atoms were held in that search, so it can miss a state that is lower only once they have moved. At a charge of −3 it found a state 0.42 eV lower, with a net moment of 4.0 μB, which isn't counted, since a carrier is in a band or a wide orbital there, which gains too much by exchange with itself in so small a cell.", "With r²SCAN, VASP also relaxed the states that are stable or nearly so in a larger supercell, of 96 atoms whose images lie 14.2 Å apart, and corrected them likewise. That changed their energies by −0.14 eV at +2, −0.06 eV at +1, 0.00 eV at 0, +0.03 eV at −1 and −0.02 eV at −2. DD-RSH-CAM wasn't run in that cell, and its energies at those charges are given the same changes. Any other charge takes the change of the nearest one that was repeated.", "As the Fermi level rises through the gap, the defect's charge goes from +1 to 0, then −1. (+1/0) lies 0.89 eV above the valence-band top and 1.37 eV below the conduction-band bottom. (0/−1) lies 1.71 eV above the valence-band top and 0.54 eV below the conduction-band bottom.", "Counting from the valence-band top, the study from r²SCAN's energies, in HSE06's gap of 2.2 eV, has (+1/0) at 1.07 eV; (0/−1) at 1.82 eV. That puts (+1/0) 1.08 eV and (0/−1) 0.33 eV below HSE06's conduction-band bottom.", "At a charge of +1, with two unpaired electrons and 90% of the atoms' spin on one Mo, it has 4 As at 2.48 Å, where Al had 4 As at 2.47 Å. At a charge of 0, with three unpaired electrons and 85% of the atoms' spin on one Mo, it has 4 As at 2.53 Å, where Al had 4 As at 2.47 Å. At a charge of −1, with four unpaired electrons and 78% of the atoms' spin on one Mo, it has 4 As at 2.56 Å, where Al had 4 As at 2.47 Å.", "The defect's own relaxation in DD-RSH-CAM gained 0.02 eV at +3, 0.01 eV at +2, 0.00 eV at +1, 0.00 eV at 0, 0.02 eV at −1, 0.01 eV at −2 and 0.02 eV at −3.", "At a charge of +1 the defect can capture an electron from the conduction-band bottom, which frees 1.37 eV. The atoms then move, by 3.1 amu^½ Å in mass-weighted distance, and give 0.21 eV to phonons, so the emission peaks at 1.15 eV. Of that relaxation, 0.04 eV is the correction for the cell's size, mostly for the ions' polarisation beyond it. The motion and its forces are only those within the cell. By the forces that set off that motion, the phonons' mean energy is 27 meV, and so the Huang–Rhys factor is 7.8. That makes the band 0.18 eV wide at half its height in the cold, and 0.26 eV at 300 K. The two states' parabolas cross 1.6 eV up, which is the classical barrier to capture without light. Any error in DD-RSH-CAM's gap passes into these energies. Stiff modes rule the phonons' mean energy, so the Huang–Rhys factor is a lower bound. This isn't the light of a transition within Mo's own d or f shells, which wasn't calculated. This hybrid's light, as it's calculated here, wasn't checked against measurement.", "Where Mo has a partly filled d or f shell, its levels are less sure, since its starting structures and spins come from semilocal functionals, and a hybrid too can misplace such a shell."]}, "run_times": ["HSE06 single point, with a search for lower states, in our DFT code, 2 runs (48 atoms): 124 to 157 s each on 8 vCPUs (AMD EPYC).", "HSE06 relaxation, with a search for lower states, in our DFT code, 12 runs (48 atoms): 80 to 2,302 s each on 8 vCPUs (AMD EPYC, Intel Xeon).", "HSE06 band edges of the host in our DFT code, 2 runs (8 atoms): 7 to 12 s each on 16 vCPUs (AMD EPYC).", "HSE06 relaxation of the host's own cell in our DFT code (8 atoms): 13 s on 8 vCPUs (AMD EPYC).", "DD-RSH-CAM single point, with a search for lower states, in our DFT code, 2 runs (48 atoms): 121 to 196 s each on 8 vCPUs (AMD EPYC).", "DD-RSH-CAM relaxation, with a search for lower states, in our DFT code, 12 runs (48 atoms): 56 to 1,942 s each on 8 vCPUs (AMD EPYC, Intel Xeon).", "DD-RSH-CAM band edges of the host in our DFT code, 2 runs (8 atoms): 8 to 15 s each on 16 vCPUs (AMD EPYC).", "DD-RSH-CAM relaxation of the host's own cell in our DFT code (8 atoms): 19 s on 8 vCPUs (AMD EPYC).", "HSE06 single point of a reference in our DFT code, 2 runs (1 atoms): 11 s each on 8 vCPUs (AMD EPYC).", "r²SCAN single point, with a search for lower states, in our DFT code, 4 runs (48 atoms): 47 to 154 s each on 8 vCPUs (AMD EPYC, Intel Xeon).", "r²SCAN single point of a reference in our DFT code, 2 runs (1 atoms): 3 to 4 s each on 8 vCPUs (AMD EPYC)."]}